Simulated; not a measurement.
{"formula": "La2OS2", "space_group": "P2_1/c", "property": "dielectric response", "method": {"name": "r²SCAN perturbation theory, at 0 K", "program": "dft", "known_error": "In our tests against measurements, in r²SCAN, electronic permittivities of main-group and closed-shell compounds were typically 4% too high (65 crystals), and static ones under 20 were 4% off (85, mostly measured at room temperature)."}, "notes": ["The indices and the reflectance, at normal incidence, hold well below the gap and above the vibrations, and the polarisability is by Clausius and Mossotti's relation. A single permittivity is a mean over directions, and the single index and the reflectance follow from the mean electronic permittivity. The principal indices are listed lowest first, and the birefringence is their spread.", "Tensors have x along a and y in the plane of a and b, and a Born tensor is that of the atom at its site's listed position, with a row for each direction of the field. An element's sites are numbered in the structure's order.", "The listed frequencies are harmonic, at Γ and transverse, with each degenerate set given once. Stability away from Γ wasn't calculated.", "The remaining notes are on the crystal's structure and ground state.", "The gap in r²SCAN is typically 20 to 30% too narrow, by our tests."], "caution": "Some of these results are doubtful; see the notes after them.", "structure": {"cell": {"a": 8.712, "b": 7.338, "c": 7.202, "beta": 98.09}, "sites": [["La", "4e", 0.083, 0.1306, 0.3098], ["La", "4e", 0.3606, 0.5558, 0.2474], ["O", "4e", 0.117, 0.0876, 0.65], ["S", "4e", 0.1717, 0.6522, 0.554], ["S", "4e", 0.421, 0.2269, 0.4731]], "relaxed_in": "r²SCAN", "starting_structure": "a calculated one from the Materials Project"}, "values": {"static_permittivity": 19.1, "electronic_permittivity": 5.74, "ionic_permittivity": 13.4, "refractive_index": 2.4, "principal_refractive_indices": [2.358, 2.401, 2.425], "birefringence": 0.067, "reflectance_below_the_gap": 0.169, "electronic_polarisability_Å3_per_formula_unit": 16.7, "static_permittivity_tensor": [[18.2, 0, -0.1], [0, 19.8, 0], [-0.1, 0, 19.4]], "electronic_permittivity_tensor": [[5.67, 0, -0.15], [0, 5.77, 0], [-0.15, 0, 5.77]], "born_charges_e": [{"site": "La1", "mean": 4.22, "tensor": [[4.05, 0.36, -0.2], [0.29, 4.32, -0.22], [-0.14, -0.13, 4.31]]}, {"site": "La2", "mean": 4.09, "tensor": [[4.14, 0.03, -0.05], [0.14, 4.21, -0.01], [-0.06, 0, 3.91]]}, {"site": "O", "mean": -3.03, "tensor": [[-3.09, 0.18, -0.05], [0.21, -3.16, 0], [-0.06, 0.05, -2.83]]}, {"site": "S1", "mean": -2.64, "tensor": [[-2.6, -0.19, 0.35], [-0.19, -2.54, -0.21], [0.29, -0.21, -2.79]]}, {"site": "S2", "mean": -2.64, "tensor": [[-2.49, -0.17, -0.05], [-0.09, -2.83, 0.23], [-0.03, 0.35, -2.6]]}], "infrared_active_frequencies_cm-1": [73, 81, 100, 103, 112, 124, 145, 152, 156, 168, 169, 173, 183, 189, 197, 201, 202, 208, 224, 238, 256, 296, 309, 352, 369, 398, 413], "permittivity_that_each_adds": [0.02, 0.18, 0.08, 0.45, 0.02, 0.31, 1.17, 0.45, 0.97, 0.16, 0.05, 1.75, 1.75, 1.56, 0.75, 0.46, 0.17, 1.07, 0.07, 0.2, 0.2, 0.55, 0.35, 0.16, 0.45, 0.05, 0.03], "other_optical_frequencies_cm-1": [63, 85, 86, 98, 99, 112, 116, 125, 132, 145, 160, 163, 168, 171, 185, 190, 204, 209, 214, 231, 235, 237, 242, 261, 307, 313, 322, 358, 403, 440], "highest_polar_longitudinal_frequency_cm-1": 438}, "ground_state": {"method": "r²SCAN", "program": "dft", "energy_above_hull_meV_per_atom": 0, "magnetic_order": "none"}, "notes_on_the_results": {"notes": ["The k-mesh may be coarse for the vibrations. It wasn't refined further, since a small error in their forces would change the static permittivity by under 4%.", "Of the 13.4 that the ions add to the mean permittivity, 1.75 comes from the vibration at 183 cm⁻¹ (kinetic energy 80% S and 16% La), 1.75 from that at 173 cm⁻¹ (51% S and 48% La) and 1.56 from that at 189 cm⁻¹ (68% S and 25% La). The lowest vibration that adds 0.1 or more is at 81 cm⁻¹ (87% La and 12% S), and adds 0.18. The polar vibrations' mean frequency, weighted by what each adds and taken over inverse squares, is 171 cm⁻¹.", "The lowest optical vibration's kinetic energy is 82% La and 16% S, and the highest one's 96% O.", "The structure's symmetry forbids piezoelectricity.", "The remaining notes are on the crystal's structure and ground state.", "Learned potentials relaxed some other structures of this formula and put them higher, and DFT didn't calculate them, so one may still be lower."]}, "run_times": {"this_property": ["r²SCAN DFPT Γ-point phonons, permittivity and Born charges with their ground state (20 atoms, 36 k-points, further k-points of its own for the field's response): 75 s on 16 vCPUs (AMD EPYC)."]}}